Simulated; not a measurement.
{"formula": "PtCu2Zn", "space_group": "I-4m2", "property": "plasma frequency and Fermi velocity", "method": {"name": "r²SCAN", "program": "The DFT code and BoltzTraP2 26.3.1", "known_error": "In our tests on 28 metals, its plasma frequencies missed the measured ones by 13% in the median and were mostly too high, most of all in the magnets Fe and FeSn, at 1.7 and 2.6 times the measured."}, "notes": ["BoltzTraP2 interpolated the bands from 330 irreducible k-points. The sums over the Fermi surface are at 300 K, without spin–orbit coupling. The plasma frequency is Drude's, unscreened. All electrons are taken to have one mean free path λ, which isn't calculated. Correlations that make electrons heavier are left out."], "caution": "The crystal's structure or ground state is in some doubt; see the notes after the results.", "structure": {"cell": {"a": 3.765, "c": 7.296}, "sites": [["Pt", "2a", 0, 0, 0], ["Cu", "2b", 0, 0, 0.5], ["Cu", "2c", 0, 0.5, 0.25], ["Zn", "2d", 0, 0.5, 0.75]], "relaxed_in": "r²SCAN", "starting_structure": "a calculated one from the Alexandria database"}, "values": {"plasma_frequency_eV": 7.22, "rms_fermi_velocity_1e5_m_per_s": 10.2, "resistivity_times_mean_free_path_1e-16_ohm_m2": 9.68, "lowest_plasma_frequency_eV": 6.47, "highest_plasma_frequency_eV": 8.53, "resistivity_times_mean_free_path_along_best_axis_1e-16_ohm_m2": 7.01, "resistivity_times_mean_free_path_along_worst_axis_1e-16_ohm_m2": 12.0}, "ground_state": {"method": "r²SCAN", "program": "dft", "energy_above_hull_meV_per_atom": 25, "magnetic_order": "none"}, "notes_on_the_results": {"notes": ["The plasma frequency is 6.47 eV in the ab plane and 8.53 along c, with a root mean square of 7.22. On their own k-mesh, these sums have 0.25 states per eV and atom at the Fermi level.", "The resistivity times λ is 12.0 × 10⁻¹⁶ Ω m² in the ab plane and 7.01 along c, with a harmonic mean of 9.68.", "The remaining notes are on the crystal's structure and ground state.", "The crystal lies 25 meV per atom above another structure of this formula, one built by analogy in space group P4/mmm."]}, "run_times": {"this_property": ["r²SCAN single point with band energies, 3 runs (4 atoms, 864 k-points): from 10 s (bands at 163 k-points) to 16 s (bands at 320 k-points) on 4 vCPUs (AMD EPYC), summing to 41 s.", "BoltzTraP2, band interpolation and Boltzmann transport, 2 runs (4 atoms, 3 bands): 7 s (163 irreducible k-points) and 7 s (330 irreducible k-points) on 4 vCPUs (AMD EPYC).", "Together these used 3.7 vCPU-minutes."]}}